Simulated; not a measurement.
{"formula": "CaCoSn2", "space_group": "Cmcm", "property": "relaxed structure and formation energy", "method": {"name": "r²SCAN", "program": "dft", "known_error": "On magnetic metals in our tests, it missed measured formation enthalpies by 0.08 eV per atom and volumes by 2% on average. Its competing phases and elements may have used any of our builds. Put on one zero, their energies agreed within 0.13 meV per atom in nine of ten, but about one magnetic run in fifty ended in another state."}, "notes": ["A learned potential took the relaxation's first steps, and DFT finished it. No distortion of lower symmetry was looked for, except any that an order of spins or orbitals brings, so the crystal may be unstable against one.", "The values with spin–orbit coupling rest on a further run, with no atom moved and the spins started along c. All the others leave it out.", "The hull is built from a list of measured and predicted phases of these elements, in the same method. Most of those were relaxed by a learned potential and then loosely by DFT, which in a few left the potential's cell as it was.", "In our tests the cohesive energies of 22 transition metals missed by 0.4 eV per atom on average, and a compound carries its elements' errors in proportion.", "The states at the Fermi level are averaged over about 0.1 eV.", "The formation energy is relative to fcc Ca, ferromagnetic fcc Co (lower in r²SCAN than its usual form) and grey Sn.", "Our list of phases has no other structure of this formula, so none was compared.", "r²SCAN puts the magnetic metals Cr, Fe and Co too low in energy beside many of their compounds, so one that has been made can seem unstable, most of all where that element is among its competing phases. In our tests, the formation energies of CoSb, Co₂P, Zr₂Co, HfCo₂, FeGe, FeSi and Cr₃Si lay about 0.1 to 0.2 eV per atom above measured ones, but those of Pt's alloys with Cr or Fe (CrPt₃, FePt, FePt₃ and Fe₃Pt) lay about as far below. r²SCAN puts grey tin, the reference for Sn, about 0.1 eV per atom too far below white tin, the metal (against the real difference in Mehl et al., arXiv:2010.07168). So a metal's formation energy can be about 0.1 eV too high for each Sn atom, as our fit to measured intermetallics also finds, with a wide scatter. That changes its energy above the hull only where elemental Sn is a competing phase."], "caution": "Some of these results are doubtful; see the notes after them.", "values": {"formation_energy_eV_per_atom": -0.306, "energy_above_hull_meV_per_atom": 105, "cohesive_energy_eV_per_atom": 3.64, "band_gap_eV": 0.0, "states_at_fermi_level_per_eV_per_atom": 0.4, "unenhanced_sommerfeld_coefficient_mJ_per_K2_per_mol_of_atoms": 0.94, "density_g_per_cm3": 6.57, "volume_Å3_per_atom": 21.27, "magnetic_order": "antiferromagnetic", "kind_of_order_is_decided_in_this_method": true, "net_moment_μB_per_formula_unit": 0.0, "formation_energy_with_spin_orbit_eV_per_atom": -0.306, "band_gap_with_spin_orbit_eV": 0.0, "states_at_fermi_level_with_spin_orbit_per_eV_per_atom": 0.4, "dimensions_of_bonding": 3, "is_polar": false, "nearest_neighbours_Å": {"Co–Sn": 2.66, "Ca–Co": 3.03}, "neighbours": {"Ca": "3 Co (1 at 3.03 and 2 at 3.26 Å), 10 Sn (4 at 3.19, 4 at 3.48 and 2 at 3.50 Å) and 2 Ca at 3.91 Å", "Co": "6 Sn at 2.66 Å and 3 Ca (1 at 3.03 and 2 at 3.26 Å)", "Sn": "3 Co at 2.66 Å, 4 Sn (1 at 2.95, 2 at 3.12 and 1 at 3.41 Å) and 5 Ca (2 at 3.19, 2 at 3.48 and 1 at 3.50 Å)"}, "lowest_mixture_of_other_formulas": [{"formula": "CaSn2", "space_group": "R-3m", "share_of_atoms": 0.75, "formation_energy_eV_per_atom": -0.548, "structure_is_by_analogy": true}, {"formula": "Co", "share_of_atoms": 0.25}], "energy_above_that_mixture_meV_per_atom": 105}, "structure": {"cell": {"a": 4.197, "b": 11.048, "c": 7.338}, "sites": [["Ca", "4c", 0, 0.0615, 0.25], ["Co", "4c", 0, 0.7871, 0.25], ["Sn", "8f", 0, 0.3491, 0.049]], "relaxed_in": "r²SCAN", "before_relaxation": {"source": "a calculated one from the Alexandria database", "space_group": "Cmcm", "cell": {"a": 4.241, "b": 11, "c": 7.375}, "sites": [["Ca", "4c", 0, 0.0616, 0.25], ["Co", "4c", 0, 0.7877, 0.25], ["Sn", "8f", 0, 0.3501, 0.0479]]}}, "notes_on_the_results": {"notes": ["The relaxed crystal is itself among the listed phases, one built by analogy with a form of CaRhSn₂.", "Only some starts reach its moments, and DFT often gives such a metal moments that the real one lacks, so this one's may not be real."]}, "run_times": {"relaxation_and_ground_state": ["The learned potential PET-OMat, first guess at the structure, which DFT may not use (8 atoms): 9 s on 4 vCPUs (Intel Xeon).", "r²SCAN single point, 11 runs (8 atoms): from 8 s (240 k-points, light settings) to 42 s (240 k-points, spin-polarised, light settings) on 4 vCPUs (AMD EPYC), summing to 3.5 min.", "r²SCAN single point, 8 runs (16 atoms, spin-polarised): from 12 s (120 k-points, light settings) to 30 s (270 k-points) on 16 vCPUs (AMD EPYC), summing to 2.7 min.", "r²SCAN relaxation, 5 runs (spin-polarised, 5 steps): from 15 s (8 atoms, 240 k-points) to 30 s (16 atoms, 112 k-points) on 16 vCPUs (AMD EPYC), summing to 1.7 min.", "r²SCAN single point with band energies (16 atoms, 270 k-points, bands at 143 k-points, spin-polarised): 62 s on 16 vCPUs (AMD EPYC).", "r²SCAN single point with density of states (16 atoms, 72 k-points, 576-point k-mesh for the density of states, spin-polarised): 21 s on 16 vCPUs (AMD EPYC).", "r²SCAN+SOC single point with density of states (16 atoms, 72 k-points, 576-point k-mesh for the density of states): 2.5 min on 16 vCPUs (AMD EPYC).", "Together these used 2.5 vCPU-hours."]}}